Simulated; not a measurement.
{"formula": "TmPtGe", "space_group": "Pnma", "property": "orbital make-up of the electronic states", "method": {"name": "r²SCAN, with Löwdin's projections of the states", "program": "our DFT code", "known_error": "In our tests on 61 crystals, our DFT code and VASP agreed within 0.05 eV on a centre and 1 point on a share nine times in ten, but another choice of orbitals often changes a share by 10 to 60% of itself, and typically moves a centre by 0.1 eV, or by 0.3 for an early metal's d and 0.7 for a metal's p."}, "notes": ["Our DFT code projects the states on free atoms' orbitals, made orthogonal by Löwdin's method, and our own script averages over energy, so counts and shares are approximate.", "A shell's centre is the mean energy of the middle 80% of its filled states, over all its element's atoms, and its marks are the means around their 10% and 90% points. Its count includes its share of the bonds, so a formally empty shell has one too.", "Energies are from the Fermi level, and states are counted down to −12 eV, or −17 for Tm 5d, Ge 4s and Ge 4p. A shell may have gaps between its marks, so its centre is a mean and needn't be a level. Weight in a distant band can pull a mark far out, and the centre too.", "Densities of states are of both spins, and are converged to about 5%, except beside narrow peaks and in dips. Those at the Fermi level are averaged over about 0.1 eV, so beside a steep edge they take in its tail.", "The rest of the states lies in shells that aren't named, such as most elements' outer s, or in no orbital, as between the atoms. Most metals' empty p shells aren't projected on, so their neighbours' counts and shares take in part of that weight.", "The d shell of Tm is wide enough to take in part of the neighbours' states, so its weight in the filled states and at the Fermi level can be too high.", "These states are calculated without spin–orbit coupling, which would split Pt 5d.", "The remaining notes are on the crystal's structure and ground state.", "Tm is calculated as trivalent, with its 4f electrons held in the core, so their moment and levels are left out. Its PAW file is pslibrary's, regenerated with an added f projector that was set by agreement with VASP.", "The ground state's values with spin–orbit coupling are our DFT code's without it, plus the changes that VASP finds in r²SCAN, since our DFT code can't add it with our PAW files that hold 4f electrons in the core."], "values": {"filled_shells": {"Tm 5d": {"electrons_per_atom": 2.1, "centre_eV": -3.1, "lower_mark_eV": -8.1, "upper_mark_eV": -0.5}, "Pt 5d": {"electrons_per_atom": 8.9, "centre_eV": -3.91, "lower_mark_eV": -5.4, "upper_mark_eV": -2.2}, "Ge 4s": {"electrons_per_atom": 1.4, "centre_eV": -9.31, "lower_mark_eV": -10.7, "upper_mark_eV": -3.3}, "Ge 4p": {"electrons_per_atom": 3.0, "centre_eV": -3.51, "lower_mark_eV": -6.1, "upper_mark_eV": -0.7}}, "states_at_the_fermi_level_per_eV_per_atom": 0.36, "mean_states_per_eV_per_atom_in_ranges_from_the_fermi_level": {"−1.5 to 0 eV": 0.51, "−0.3 to 0 eV": 0.4, "0 to 0.3 eV": 0.33, "0 to 1.5 eV": 0.38}, "shares_at_the_fermi_level_percent": {"Tm 5d": 40, "Ge 4p": 30, "Pt 5d": 19, "Ge 4s": 2, "the rest": 8}, "states_at_the_fermi_level_per_eV_per_atom_of_its_element": {"Tm 5d": 0.44, "Pt 5d": 0.21, "Ge 4s": 0.023, "Ge 4p": 0.33}}, "structure": {"cell": {"a": 6.911, "b": 4.312, "c": 7.53}, "sites": [["Tm", "4c", 0.0033, 0.25, 0.2042], ["Pt", "4c", 0.2941, 0.25, 0.9163], ["Ge", "4c", 0.1903, 0.25, 0.5899]], "relaxed_in": "r²SCAN", "starting_structure": "a calculated one from the Materials Project"}, "ground_state": {"method": "r²SCAN", "program": "our DFT code", "energy_above_hull_meV_per_atom": 0, "magnetic_order_without_4f_moments": "none"}, "notes_on_the_results": {"notes": ["Within 1.5 eV of the Fermi level the density of states, per eV and atom and averaged over about 0.1 eV, is highest (0.95) at +1.35 eV. Within 1.5 eV of the Fermi level it is lowest (0.21) at +0.80 eV."]}, "run_times": {"this_property": ["Our DFT code, r²SCAN single point with density of states (12 atoms, 200 k-points, 1,350-point k-mesh for the density of states): 40 s on 16 vCPUs (AMD EPYC)."]}}